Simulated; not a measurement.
{"formula": "Sc5Al4", "space_group": "C2/m", "property": "magnetic ground state among collinear orders", "method": {"name": "r²SCAN", "program": "dft", "known_error": "On metals with no moment on V to Ni or in an f shell in our tests, it told rightly whether a magnet has a net moment or is an antiferromagnet in 4 of 7, gave moments to 7 of 18 that have no magnetic order, and made weak magnets' moments several times too large. Its competing phases and elements may have used any of our builds. Put on one zero, their energies agreed within 0.13 meV per atom in nine of ten, but about one magnetic run in fifty ended in another state."}, "values": {"magnetic_order": "none", "kind_of_order_is_decided_in_this_method": true, "net_moment_μB_per_formula_unit": 0.0}, "structure": {"cell": {"a": 10.178, "b": 4.37, "c": 9.539, "beta": 113.82}, "sites": [["Sc", "2a", 0, 0, 0], ["Sc", "4i", 0.0881, 0, 0.3878], ["Sc", "4i", 0.248, 0, 0.8216], ["Al", "4i", 0.3717, 0, 0.3889], ["Al", "4i", 0.4414, 0, 0.1585]], "relaxed_in": "r²SCAN", "starting_structure": "a guess, made by putting other elements into a known structure and scaling its cell"}, "ground_state": {"method": "r²SCAN", "program": "dft", "energy_above_hull_meV_per_atom": 98}, "notes_on_the_results": {"notes": ["Another structure of this formula, one from Alexandria in space group P6_3/mcm, lies 48 meV per atom below the crystal.", "No lower state came from starting with parallel or opposed spins."]}}